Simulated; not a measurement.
{"formula": "Cs2US4", "space_group": "I4/mmm", "property": "relaxed structure and formation energy", "method": {"name": "r²SCAN+rVV10", "program": "dft", "known_error": "On compounds of Pa to Cm in our tests, with or without rVV10, it missed over 50 measured formation enthalpies by 0.07 to 0.08 eV per atom and 147 volumes by 2.2% on average. Its competing phases and elements may have used any of our builds. Put on one zero, their energies agreed within 0.13 meV per atom in nine of ten, but about one magnetic run in fifty ended in another state."}, "notes": ["A learned potential took the relaxation's first steps, and DFT finished it. No distortion of lower symmetry was looked for, except any that an order of spins or orbitals brings, so the crystal may be unstable against one.", "The values with spin–orbit coupling rest on a further run, with no atom moved. All the others leave it out. With Pa to Cm we haven't tested the coupling's effect on the formation energy against measurement, and it can differ much between functionals and between programs.", "The hull is built from a list of measured and predicted phases of these elements, in the same method. Most of those were relaxed by a learned potential and then loosely by DFT, which in a few left the potential's cell as it was.", "In our tests the cohesive energies of Th to Cm missed by up to 1 eV per atom.", "A label such as S1 counts that element's sites, in the structure's order.", "The formation energy is relative to bcc Cs, α-U and orthorhombic S₈.", "Our list of phases has no other structure of this formula, so none was compared.", "Uranium has no stable isotope, so this crystal is radioactive.", "Its two gaps alone don't show whether spin–orbit coupling has inverted the bands.", "With spin–orbit coupling a gap in r²SCAN+rVV10 is usually too narrow, unless the bands are inverted, so it needn't be nearer the real one than the gap without."], "caution": "Some of these results are doubtful; see the notes after them.", "values": {"formation_energy_eV_per_atom": -1.529, "energy_above_hull_meV_per_atom": 0, "cohesive_energy_eV_per_atom": 4.37, "band_gap_eV": 0.74, "gap_is_direct": true, "least_direct_gap_eV": 0.74, "density_g_per_cm3": 4.54, "volume_Å3_per_atom": 33.0, "magnetic_order": "none", "formation_energy_with_spin_orbit_eV_per_atom": -1.549, "band_gap_with_spin_orbit_eV": 0.39, "least_direct_gap_with_spin_orbit_eV": 0.39, "dimensions_of_bonding": 3, "is_polar": false, "nearest_neighbours_Å": {"U–S": 2.45, "Cs–S": 3.56}, "neighbours": {"Cs": "9 S (1 at 3.56, 4 at 3.65 and 4 at 3.67 Å)", "U": "6 S (2 at 2.45 and 4 at 2.60 Å) [US₆ octahedron]", "S1": "2 U at 2.60 Å (180° apart) and 4 Cs at 3.65 Å", "S2": "1 U at 2.45 Å and 5 Cs (1 at 3.56 and 4 at 3.67 Å)"}, "lowest_mixture_of_other_formulas": [{"formula": "Cs4U3S10", "space_group": "I4/mmm", "share_of_atoms": 0.662, "formation_energy_eV_per_atom": -1.594, "structure_is_from": "Alexandria"}, {"formula": "Cs3US4", "space_group": "P2/c", "share_of_atoms": 0.208, "formation_energy_eV_per_atom": -1.606, "structure_is_by_analogy": true}, {"formula": "Cs2S3", "space_group": "Cmc2_1", "share_of_atoms": 0.13, "formation_energy_eV_per_atom": -1.021, "structure_is_from": "the Materials Project"}]}, "structure": {"cell": {"a": 5.192, "c": 17.136}, "sites": [["Cs", "4e", 0, 0, 0.3507], ["U", "2a", 0, 0, 0], ["S", "4c", 0, 0.5, 0], ["S", "4e", 0, 0, 0.1428]], "relaxed_in": "r²SCAN+rVV10", "before_relaxation": {"source": "a calculated one from the Alexandria database", "space_group": "I4/mmm", "cell": {"a": 5.241, "c": 17.54}, "sites": [["Cs", "4e", 0, 0, 0.3514], ["U", "2a", 0, 0, 0], ["S", "4c", 0, 0.5, 0], ["S", "4e", 0, 0, 0.1403]]}}, "notes_on_the_results": {"notes": ["Through its 6 S, U shares corners with 4 U (U–S–U 180°). That count leaves out Cs.", "The relaxed crystal is itself among the listed phases, one from Alexandria.", "No moments survive from a start with parallel spins.", "The band gap is direct, at the zone-boundary point k = (0.5, 0.5, 0). Here k is in the reciprocal axes of the conventional cell.", "At its size, the gap in r²SCAN+rVV10 is typically 20 to 40% too narrow, by our tests, and can be under half the real one."]}, "run_times": {"relaxation_and_ground_state": ["The learned potential PET-OMat, first guess at the structure, which DFT may not use (7 atoms): 8 s on 4 vCPUs (AMD EPYC).", "r²SCAN+rVV10 single point, 4 runs (7 atoms): from 7 s (147 k-points) to 12 s (36 k-points, spin-polarised) on 4 vCPUs (Intel Xeon), summing to 36 s.", "r²SCAN+rVV10 relaxation (7 atoms, 72 k-points, 5 steps): 68 s on 4 vCPUs (Intel Xeon).", "r²SCAN+rVV10 single point with band energies, 2 runs (7 atoms, 100 k-points): 7 s (bands at 4 k-points) and 11 s (bands at 61 k-points) on 4 vCPUs (Intel Xeon).", "r²SCAN+rVV10+SOC single point with band energies, 2 runs (7 atoms, 75 k-points): 7 s (with a search for the band edges over many further k-points) and 15 s (bands at 10 k-points) on 16 vCPUs (Intel Xeon).", "Together these used 15 vCPU-minutes."]}}